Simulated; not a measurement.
{"formula": "AgGaSiO4", "space_group": "I-4", "property": "band gap under pressure", "method": {"name": "r²SCAN, from cells of slightly less and more volume with the shape and atoms relaxed, at 0 K", "program": "dft", "known_error": "In our tests of r²SCAN on nine mostly stiff crystals without moments, the gap's dE/d ln V was on average 1.0 eV from the measured one and its dE/dP 7 meV per GPa, though a soft crystal's error per GPa can be many times that."}, "notes": ["The remaining notes are on the crystal's structure and ground state.", "r²SCAN puts Cu's and Ag's filled d levels too high, so such a compound's gap is typically 0.8 to 1.5 eV too narrow, and can close."], "caution": "Some of these results are doubtful; see the notes after them.", "values": {"gap_slope_with_pressure_meV_per_GPa": -11.7, "gap_slope_with_log_volume_eV": 1.02, "least_direct_gap_slope_with_log_volume_eV": 0.06, "hydrostatic_bulk_modulus_GPa": 87.1}, "structure": {"cell": {"a": 5.064, "c": 7.623}, "sites": [["Ag", "2a", 0, 0, 0], ["Ga", "2b", 0, 0, 0.5], ["Si", "2c", 0, 0.5, 0.25], ["O", "8g", 0.1366, 0.2705, 0.369]], "relaxed_in": "r²SCAN", "starting_structure": "a calculated one from the Alexandria database"}, "ground_state": {"method": "r²SCAN", "program": "dft", "energy_above_hull_meV_per_atom": 48, "band_gap_eV": 2.26, "magnetic_order": "none"}, "notes_on_the_results": {"notes": ["With 2% less and more volume (steps of 0.02 in ln V), and the shape and atoms relaxed, the pressure changes by +1.82 and −1.66 GPa, which is a bulk modulus of 87.1 GPa. Each 1% of volume changes a by 0.33% and c by 0.35%.", "The r²SCAN gap changes by −19 meV when squeezed and by +21 meV when stretched, so dE/d ln V is 1.02 eV and dE/dP is −11.7 meV per GPa.", "The least direct gap changes by +1 meV when squeezed and by +4 meV when stretched, so its dE/d ln V is 0.06 eV and its dE/dP is −0.7 meV per GPa. The two sides differ, so that slope is rough.", "A slope of under 1 eV in the volume is within the method's error, so even its sign is unsure."]}, "run_times": {"this_property": ["r²SCAN relaxation in a fixed cell, 5 runs (7 atoms, 432 k-points): from 7 s to 9 s (both of those: 4 steps) on 16 vCPUs (AMD EPYC), summing to 40 s.", "r²SCAN single point with band energies, 3 runs (7 atoms, 5×5×5 k-mesh, bands at 43 k-points): 10 s each on 4 vCPUs (AMD EPYC), summing to 30 s.", "Together these used 13 vCPU-minutes."]}}